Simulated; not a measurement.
{"formula": "GdInPo2", "space_group": "R-3m", "property": "refractive index and optical absorption", "method": {"name": "r²SCAN+rVV10 by independent particles, moved to HSE06's gap, without excitons, local fields, phonons or spin–orbit coupling", "program": "dft", "known_error": "In our test on PbTe, whose gap spin–orbit coupling nearly closes, this method falsely made it a solar cell of 28% efficiency."}, "notes": ["In a magnet one shift for all transitions is crude, and those within an ion's own shell, which colour many such crystals, are missing. With Po, spin–orbit coupling could lower the edge by anything from almost nothing to about 1.2 eV, and no value from this spectrum is corrected for that. If p, d or f levels of Po form a band edge, spin–orbit coupling mixes them, which can brighten a weak or forbidden transition, though not one that parity forbids, and can shrink the spread between polarisations. r²SCAN+rVV10 misplaces the f levels of Gd, so the transitions from or to them are unreliable.", "Spin–orbit coupling, which is left out, may change the gap and this spectrum.", "The remaining notes are on the crystal's structure and ground state.", "Nearly all the compounds of Po from which the hull is built are copies of like elements' compounds, so a missing competing phase is likelier than usual.", "Without spin–orbit coupling, the gap in r²SCAN+rVV10 of a compound of Pb, Bi or Po can be far wider than the real one, as it is in PbTe and Bi₂Te₃.", "With spin–orbit coupling a gap in r²SCAN+rVV10 is usually too narrow, so it needn't be nearer the real one than the gap without.", "r²SCAN+rVV10 can choose the wrong magnetic order, or give one to a crystal that really has none."], "caution": "Some of these results are doubtful; see the notes after them.", "values": {"refractive_index_at_long_wavelengths": 3.62, "electronic_permittivity": 13.1, "refractive_index_at_589_nm": 4.64, "refractive_index_at_589_nm_by_polarisation": {"across c": 4.63, "along c": 4.68}, "birefringence_at_long_wavelengths": 0.172, "birefringence_at_589_nm": 0.03, "abbe_number": null, "onset_of_direct_absorption_at_1_per_μm_eV": 1.0, "onset_above_band_gap_eV": 0.86, "onset_of_direct_absorption_at_10_per_μm_eV": 1.89, "direct_absorption_at_589_nm_per_μm": 17, "efficiency_of_an_ideal_solar_cell_0.5_μm_thick_by_direct_absorption_percent": 0.3}, "structure": {"cell": {"a": 4.502, "c": 24.476}, "sites": [["Gd", "3a", 0, 0, 0], ["In", "3b", 0, 0, 0.5], ["Po", "6c", 0, 0, 0.2574]], "relaxed_in": "r²SCAN+rVV10", "starting_structure": "a guess, made by putting other elements into another crystal's structure, with its cell estimated from like compounds, by learned potentials and a fit to DFT's volumes"}, "ground_state": {"method": "r²SCAN+rVV10", "program": "dft", "energy_above_hull_meV_per_atom": 21, "magnetic_order": "antiferromagnetic"}, "notes_on_the_results": {"notes": ["Spin–orbit coupling takes much of r²SCAN+rVV10's gap, so this spectrum, which lacks it, may be far from the real one.", "Every transition is moved down by 0.01 eV, which makes the least direct gap 0.15 eV, as in HSE06. That is also its band gap.", "The transition across r²SCAN+rVV10's least direct gap is forbidden or nearly so: its Kane energy 2|p|²/m is under 0.01 eV. The first transition at that point whose mean Kane energy is 1 eV or more lies 1.51 eV higher.", "Direct absorption that is under 1 per μm, but can still matter in a thick piece, begins at the least direct gap of 0.15 eV.", "Some polarisation reaches 1 per μm at 0.90 eV, and at 1.21 eV all of them do, a spread of 0.31 eV. By axis, it is first reached at 0.94 eV across c and 1.15 eV along c.", "Up to 7 eV, the mean ε₂, smoothed by 0.1 eV, has a peak of 22 at 2.7 eV.", "Light of 589 nm lies above the direct gap, so the index there is the real part of a complex one, which we haven't tested and which can change fast with the wavelength. The mean index rises by 0.6425 from 656 to 486 nm, for an Abbe number of 5.7, which doesn't count, since the crystal absorbs at or near those wavelengths.", "Sunlight (AM1.5G) offers 69.0 mA/cm² above the band gap of 0.15 eV, of which a film 500 nm thick on a mirror, with no reflection at its front, absorbs 49.1. With only the radiative loss of a perfect absorber with that gap, a film's efficiency would be 0.3%.", "The order of its spins splits polarisations that the given structure makes alike, so the spread of the onsets is unsure, and the birefringence may owe something to that order.", "The onsets share the error of HSE06's gap. In our tests on 27 semiconductors to which it gave under 1 eV, HSE06 missed the measured gap by 0.2 eV on average."]}, "run_times": {"this_property": ["HSE06 single point with band energies, 4 runs (8 atoms, 30 k-points, bands at 5 k-points, spin-polarised): 70 s to 1.7 min each on 16 vCPUs (Intel Xeon), summing to 5.8 min.", "PBEsol+U single point, 2 runs (8 atoms, 12 k-points, spin-polarised): 8 to 10 s each on 4 vCPUs (Intel Xeon).", "PBEsol+U search for the lowest filling of the orbitals (8 atoms, 12 k-points, spin-polarised, light settings): 14 s on 4 vCPUs (Intel Xeon).", "r²SCAN+rVV10 single point with independent-particle optics, 2 runs (8 atoms, 968 k-points, spin-polarised): 3.2 min (1 k-point for the optics, 36 empty bands) and 91 min (74 empty bands, k·p interpolation between the k-points) on 16 vCPUs (Intel Xeon).", "Together these used 27 vCPU-hours."]}}